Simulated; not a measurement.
{"property": "adsorption energy", "adsorbate": "SiH3(NMe2)", "adsorbate_name": "(dimethylamino)silane", "adsorbate_formula": "C2H9NSi", "surface": "bare Ta(110)", "series": ["Adsorption of the dimethylaminosilanes on bare Ta(110), changing the number of amino groups", "Adsorption of the monoaminosilanes on bare Ta(110), changing the amino group", "Adsorption of SiH3(NMe2) on the close-packed faces of bare metals, changing the metal"], "definition": "The energy of the slab with one adsorbate, less those of the relaxed clean slab and the free adsorbate, so that a negative one means binding. It has no zero-point, thermal or spin–orbit term.", "method": "Plane-wave PAW DFT, with a dipole correction and Gaussian smearing of 0.2 eV, extrapolated to none. r²SCAN+rVV10 relaxed the slabs at a cutoff of 570 eV with a shifted 3×3 mesh. rev-vdW-DF2 and vdW-DF2 each relaxed the lowest structure and its references again, with no search of its own (so a looser form may be lower in it) and with the slab scaled to its own lattice, at 510 eV (570 for vdW-DF2). The free adsorbate is in a box, at Γ with 0.01 eV of smearing, relaxed from a conformer that the learned potential OrbMol chose. The DFT code's cutoffs are the middle of a smooth edge, and its single points have its search for lower electronic states. The slab's runs have no spin.", "slab": "The slab was cut from the bulk crystal, with 4 atomic layers. The lowest 2 are held at the bulk's places. Its cell has 64 Ta, and one adsorbate on one side, which is 0.81 per nm².", "search": "The learned potential PET-MAD with D3 and another learned potential proposed poses from 240 starts and 48 further moves. DFT took a few steps in 11 trials, and went on to relax 4. The search was for the whole molecule, and didn't look for its reactions, whose products may lie much lower. Starts were put in contact, so a barrier may lie between the gas and a structure here.", "known_errors": "Against 16 measured energies of NH₃ and small organic molecules on Cu, Ag, Au and Pt, r²SCAN+rVV10 failed our check. It missed them by 0.22 eV on average (31% of their mean), always binding too strongly, and changes between like cases by 0.22 eV (42%). The other methods' errors in the energies were 11% in rev-vdW-DF2, 34% in vdW-DF2 and 55% in RPBE (4 cases). None of those adsorbates had Si. Against the RPA on its own structures, on Cu, Ru, Mo and TiN, r²SCAN+rVV10 bound molecules more strongly by 0.42 eV on average (44%, in 38 cases), and atoms and radicals by 0.45 eV (12%, in 17). rev-vdW-DF2 did so by 21% and 13%. In 70 random cases, two searches that were at least as thorough as this one differed by over 0.05 eV in five (by up to 1.2 eV, or about 50%), and in a sixth only one of them found a minimum with the molecule whole. So a lower structure is missed in a few per cent or more. In 25 cases, 1.3 to 2 times the area moved the energy by 0.02 eV on average (1%), and 0.19 at most. On ten metallic faces two more held layers moved CO's and O's energies by 0.06 eV on average (2%), and by 0.13 at most.", "adsorption_energy_eV": {"r²SCAN+rVV10": -3.2, "rev-vdW-DF2": -2.73, "vdW-DF2": -1.6}, "agreement": "The 3 functionals agree on the sign. They span 1.60 eV, or 50% of r²SCAN+rVV10's value.", "lower_product_from_another_start": {"about": "So in r²SCAN+rVV10 the whole adsorbate is at best metastable. The barrier to this wasn't calculated and may be high, and other products may lie lower.", "binding": "It is split into C2H6NSi (bonded to the surface's Ta) and 3 × H (bonded to the surface's Ta). Within the adsorbate 2 Si–H and 1 C–H bonds opened.", "energy_from_the_same_zero_eV": {"r²SCAN+rVV10": -5.61, "rev-vdW-DF2": -4.76, "vdW-DF2": -3.0}}, "log10_of_the_desorption_rate_per_s": {"about": "Only an estimate, which takes the binding energy for the barrier. Its prefactor of 1e16 per second is assumed, and could be off by two or three powers of ten. Each 0.1 eV of error in the energy is about another, and r²SCAN+rVV10 mostly binds too strongly, so the true rate is probably higher, and may lie outside the range. A reaction may come first.", "150 °C": {"r²SCAN+rVV10": -22, "range_over_the_functionals": [-22, -3]}, "300 °C": {"r²SCAN+rVV10": -12, "range_over_the_functionals": [-12, 2]}}, "in_r²SCAN+rVV10": {"geometry": {"about": "A bond here is a distance within 0.4 Å of the sum of two covalent radii, or 0.3 Å with H.", "binding": "Its Si is bonded to 2 Ta of the surface; its N is bonded to 1 Ta of the surface; 2 of its H are each bonded to 1 Ta of the surface.", "bonds_to_the_surface": {"adsorbate Si (which had bonds to 3 H and 1 N) to surface Ta": {"ang": [2.63, 2.63], "bond_index_ICOBI": [0.4, 0.4]}, "adsorbate N (which had bonds to 2 C and 1 Si) to surface Ta": {"ang": [2.26], "bond_index_ICOBI": [0.45]}, "adsorbate H (which had bonds to 1 Si) to surface Ta": {"ang": [1.89, 1.89], "bond_index_ICOBI": [0.31, 0.31]}}, "height_of_its_lowest_Si_over_the_outermost_Ta_ang": 2.09, "its_most_changed_bonds_free_and_adsorbed_ang": {"Si–H": [[1.483, 1.697], [1.483, 1.695], [1.496, 1.492]], "Si–N": [[1.717, 1.873]], "C–N": [[1.45, 1.482], [1.45, 1.482]]}, "angles_free_and_adsorbed_deg": {"at its bonded N": [[112.9, 120.3, 120.3], [106.3, 114.2, 114.3]]}, "largest_move_in_the_slab_but_for_H_ang": {"Ta": 0.26}, "shortest_distance_to_its_periodic_images_ang": 7.08}, "parts_of_the_energy_eV": {"straining_the_slab": 0.31, "straining_the_adsorbate": 2.27, "joining_the_two_in_those_shapes": -5.78}, "rVV10's_term_within_the_whole_eV": -0.51, "bader_charges_e": {"net_on_the_adsorbate's_atoms": -0.98, "at_its_closest_bonds_before_and_after": {"adsorbate Si (which had bonds to 3 H and 1 N)": [2.9, 1.75], "adsorbate N (which had bonds to 2 C and 1 Si)": [-1.54, -1.46], "adsorbate H (which had bonds to 1 Si)": [-0.7, -0.65], "surface Ta": [-0.13, 0.27]}}, "dipole_of_the_free_adsorbate_debye": 1.03, "work_function_clean_and_covered_eV": [4.98, 4.27], "d_band_centre_of_the_clean_site_from_the_fermi_level_eV": {"Ta": 1.24}, "structure": {"about": "In Å, from the slab's nearest atom, with z along the outward normal.", "cell_ang": [[11.41, 0.0, 0.0], [-3.803, 10.757, 0.0], [0.0, 0.0, 28.0]], "adsorbate": ["Si -1.25 -1.12 2.02", "H -0.26 0.25 1.86", "H -2.23 -2.50 1.86", "H -0.74 -1.49 3.37", "C -3.81 -0.74 3.14", "N -2.74 -0.05 2.38", "C -2.44 1.20 3.12", "H -4.71 -0.11 3.16", "H -3.48 -0.91 4.17", "H -4.06 -1.69 2.68", "H -3.32 1.84 3.14", "H -2.15 0.95 4.15", "H -1.62 1.74 2.65"], "nearest_atoms_of_the_slab": ["Ta 0.00 0.00 0.00", "Ta -1.90 -2.67 0.00", "Ta -2.96 0.08 0.14", "Ta -0.96 2.73 -0.11", "Ta -4.79 -2.68 -0.11", "Ta -3.85 2.75 -0.11", "Ta -5.77 0.04 -0.10", "Ta 0.96 -2.69 -0.09", "Ta 2.84 0.02 -0.09", "Ta -0.97 -5.36 -0.09", "Ta 1.89 2.69 -0.09", "Ta -3.80 -5.36 -0.09"]}}, "as_the_other_functionals_relaxed_it": {"rev-vdW-DF2": {"lattice_longer_by_percent": 0.2, "bond_from_its_Si_to_Ta_ang": 2.64}, "vdW-DF2": {"lattice_longer_by_percent": 2.7, "binding": "Its Si is bonded to 2 Ta of the surface; 2 of its H are each bonded to 1 Ta of the surface; its N is bonded to 1 Ta of the surface.", "bond_from_its_Si_to_Ta_ang": 2.69}}, "orbital_levels_from_the_vacuum_eV": {"about": "An empty level within 1.2 eV of the vacuum is left out.", "r²SCAN+rVV10": {"free_adsorbate": {"highest_filled": -5.36}}}, "runs_below": "They are those on the slab with its adsorbate, and any that ran out of memory. The references' had like inputs, and are left out with their warnings. The first steps were stopped after six on purpose, which the DFT code can call a failure.", "run_times": ["relaxations with a learned potential, and not DFT (77 atoms): 43 s on one shared H100.", "search for poses with the learned potential PET-MAD-S 1.6.0 and D3 (77 atoms): 1,043 s on 16 vCPUs (AMD EPYC).", "run in the DFT code that needed more memory, 15 runs: 179 to 841 s each on 8 vCPUs (AMD EPYC, Intel Xeon).", "r²SCAN+rVV10 first steps from several poses in the DFT code, 4 runs (77 atoms): 551 to 2,727 s each on 16 vCPUs (AMD EPYC).", "r²SCAN+rVV10 relaxation, 4 runs (77 atoms): 247 to 1,224 s each on 16 vCPUs (AMD EPYC).", "r²SCAN+rVV10 single point, 2 runs (77 atoms): 525 to 1,506 s each on 16 vCPUs (AMD EPYC).", "rev-vdW-DF2 relaxation, 2 runs (77 atoms): 389 to 442 s each on 16 vCPUs (AMD EPYC).", "rev-vdW-DF2 single point, 2 runs (77 atoms): 155 to 200 s each on 16 vCPUs (AMD EPYC).", "vdW-DF2 relaxation, 2 runs (77 atoms): 666 to 712 s each on 16 vCPUs (AMD EPYC).", "vdW-DF2 single point, 2 runs (77 atoms): 208 s each on 16 vCPUs (AMD EPYC)."]}